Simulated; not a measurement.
{"formula": "Cs3As", "space_group": "P6_3cm", "property": "relaxed structure and ground state", "method": {"name": "r²SCANh", "program": "dft", "in_general": "The crystal is relaxed with density functional theory in a plane-wave PAW code, using r²SCANh, a hybrid of r²SCAN with a tenth of exact exchange, with spin. DFT starts from a learned potential's guess (PET-MAD or PET-OMat) where that lies near the starting structure, and from the starting structure too where the guess goes far. A few collinear magnetic orders are tried wherever a moment survives, and the relaxation keeps the starting symmetry unless such an order lowers it. All this is at 0 K, for perfectly ordered crystals, without zero-point energy, spin–orbit coupling, a Hubbard U or long-range dispersion forces. Here r²SCAN relaxes each crystal first and searches its magnetic orders. r²SCANh then relaxes it again on a coarser k-mesh, and its energy is corrected to the usual mesh by the change that r²SCAN shows between the two. That leaves an error of about 2 meV per atom in an insulator, and up to 20 in a metal. Where both functionals give a crystal no moments and a gap of over 0.15 eV, and r²SCAN shows that the coarser mesh displaces its structure, that is corrected in the same way."}, "structure": {"cell": {"a": 10.848, "c": 11.244}, "sites": [["Cs", "2a", 0, 0, 0], ["Cs", "4b", "1/3", "2/3", 0.135], ["Cs", "6c", 0.2904, 0, 0.2468], ["Cs", "6c", 0.3703, 0, 0.9161], ["As", "6c", 0.3273, 0, 0.5807]], "relaxed_in": "r²SCANh", "starting_structure": "a measured one from the Crystallography Open Database", "before_relaxation": {"space_group": "P6_3cm", "cell": {"a": 10.783, "c": 11.147}, "sites": [["Cs", "2a", 0, 0, 0], ["Cs", "4b", "1/3", "2/3", 0.1258], ["Cs", "6c", 0.2957, 0, 0.2427], ["Cs", "6c", 0.3669, 0, 0.9112], ["As", "6c", 0.3284, 0, 0.5773]]}}, "values": {"volume_Å3_per_atom": 47.75, "density_g_per_cm3": 4.12, "formation_energy_eV_per_atom": -0.416, "band_gap_eV": 0.68, "least_direct_gap_eV": 0.72, "magnetic_order": "none"}, "measured": ["Measured at an unlisted temperature: a = 10.783 Å and c = 11.147 Å (Hirt and Deiseroth, Zeitschrift für Kristallographie - New Crystal Structures 218, 6, 2003; COD 8100296). The relaxed volume is 2.1% larger. In the measured cell, the relaxed fractional coordinates put every atom within 0.06 Å of its measured place."], "notes_on_the_results": {"notes": ["Relaxed Cs₃As: space group P6_3cm, 24 atoms in the primitive cell, 47.75 Å³ per atom, 4.12 g/cm³", "Neighbours: Cs1 has 3 As at 3.66 Å [CsAs₃, with angles of 114°]. Cs2 has 3 As at 3.70 Å [CsAs₃, with angles of 117°]. Cs3 has 3 As (1 at 3.77 and 2 at 3.85 Å) and 1 Cs at 3.82 Å [CsAs₃, with angles of 106 and 121°; 1 more As at 4.55 Å]. Cs4 has 4 As (1 at 3.77, 1 at 3.80 and 2 at 4.23 Å) and 7 Cs at 3.82 to 4.22 Å [CsAs₄ tetrahedron, uneven bonds, angles 93 to 126°]. As has 10 Cs at 3.66 to 4.23 Å.", "Formation energy: −0.416 eV per atom, from bcc Cs (space group Im-3m) and grey As (space group R-3m).", "Magnetism: no moments.", "r²SCAN had relaxed the crystal to 47.81 Å³ per atom.", "Band gap (r²SCANh): 0.68 eV, indirect, from M to Γ. The least direct gap is 0.72 eV, at Γ. On this structure r²SCAN's gap is 0.32 eV, and its least direct gap is 0.35 eV."]}, "run_times": {"this_calculation": ["r²SCAN single point, 3 runs (24 atoms): from 25 s (3×3×3 k-mesh, light settings) to 3.7 min (18 k-points, spin-polarised) on 4 vCPUs, summing to 4.6 min.", "r²SCAN single point, 2 runs (24 atoms): 24 s (4×4×4 k-mesh) and 36 s (3×3×3 k-mesh, spin-polarised, light settings) on 16 vCPUs (Intel Xeon).", "r²SCAN relaxation, 2 runs (24 atoms): 53 s (3×3×3 k-mesh, 6 steps) and 58 s (4×4×4 k-mesh, 2 steps) on 16 vCPUs (Intel Xeon).", "r²SCANh relaxation (24 atoms, 2×2×2 k-mesh, 3 steps): 27 s on 32 vCPUs (AMD EPYC).", "r²SCAN single point with band energies, 2 runs (24 atoms, 3×3×3 k-mesh): 28 s (bands at 25 k-points) and 32 s (bands at 39 k-points) on 16 vCPUs (AMD EPYC).", "r²SCANh single point (24 atoms, 2×2×2 k-mesh): 13 s on 32 vCPUs (AMD EPYC).", "r²SCANh single point with band energies (24 atoms, 2×2×2 k-mesh, bands at 1 k-point): 23 s on 32 vCPUs (AMD EPYC).", "Together these used 1.9 vCPU-hours."]}}